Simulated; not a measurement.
{"formula": "CaAuSb", "space_group": "P6_3mc", "property": "optical response and colour of a metal", "method": {"name": "r²SCAN", "program": "dft", "known_error": "In our tests on 21 metals, its reflectance near 633 nm missed the measured one by 4 percentage points in the median, but by 19 to 28 in copper, TiN and AuAl₂, and in an earlier test by 38 in VN."}, "notes": ["The spectrum is that of independent particles, without local fields or spin–orbit coupling. The free electrons' damping isn't calculated, but taken as 0.1 eV. The transitions between bands are smeared by 0.1 eV, and their lifetimes, which would smooth peaks and dips, are left out.", "A reflectance is a flat surface's at normal incidence, and the colour is that of its mirror reflection in daylight. They and ε are means over polarisations. The film is free-standing and has that mean ε, and the sunlight is AM1.5G. The sphere is far smaller than the wavelength, and a value for a range is a mean over photon energy.", "r²SCAN puts the filled d bands of Au too high, so any transitions from them begin too low, in a true metal by some tenths of an eV."], "caution": "Some of these results are doubtful; see the notes after them.", "values": {"unscreened_plasma_energy_of_free_electrons_eV": null, "polarisation_of_plasmon_and_onset": "none, as they are those of the mean ε", "lowest_plasmon_eV": null, "interband_onset_eV": null, "reflectance_percent": {"450 nm": 55, "550 nm": 59, "633 nm": 54, "650 nm": 52}, "permittivity_at_633_nm": {"ε1": 30, "ε2": 26}, "interband_ε2": {"0.5 eV": 6.4, "0.75 eV": 5.8, "1 eV": 6.2, "1.25 eV": 6.5, "1.5 eV": 6.4, "2 eV": 30, "3 eV": 16, "5 eV": 5.7}, "colour_CIELAB": {"L*": 81, "a*": -4, "b*": 3, "C*": 5}, "sunlight_absorbed_by_an_opaque_piece_percent": 52, "daylight_through_a_10_nm_film_percent": 14, "width_of_hyperbolic_range_eV": 0.0, "absorption_of_a_small_sphere_in_water_um2_per_um3": {"400 to 700 nm": 11, "700 to 1350 nm": 1.7}, "mean_interband_ε2_from_800_to_2500_nm": 6.1}, "structure": {"cell": {"a": 4.652, "c": 8.045}, "sites": [["Ca", "2a", 0, 0, 0], ["Au", "2b", "1/3", "2/3", 0.2132], ["Sb", "2b", "1/3", "2/3", 0.7688]], "relaxed_in": "r²SCAN", "starting_structure": "a calculated one from the Materials Cloud three-dimensional crystals database, as copied in the data set Massive Atomic Diversity"}, "ground_state": {"method": "r²SCAN", "program": "dft", "energy_above_hull_meV_per_atom": 0, "magnetic_order": "none"}, "notes_on_the_results": {"notes": ["In this method it is a semimetal, whose few free carriers depend on how the Fermi level is smeared. Their plasma energy comes out about 1.2 eV (1.4 across c and 0.5 along c), which is too rough to count as a value, and the plasmon gets none either.", "Up to 8 eV, the mean ε₂ of the transitions between bands has a local peak of 34 at 2.2 eV. It is already over 1 at 0.3 eV, the lowest energy that is looked at, so no onset is given.", "At 633 nm, by axis, ε is 23 + 19i across c and 43 + 42i along c. Depending on the polarisation, it reflects 50% across c and 62% along c, a contrast of 12 points.", "The absorption of a small sphere of it in water has no strong, clear peak between 0.5 and 5 eV, but rises to 70 μm² per μm³ by 5 eV. The sphere's plasmon needs ε₁ near −3.5 and a small ε₂.", "From 4.18 eV to 6.36 eV, ε₁ is negative for one polarisation and positive for another, and that is the widest of several such stretches. But to count as hyperbolic it has to be larger in size than ε₂ in both, and no such range is 0.05 eV wide. Within that stretch it comes nearest at 5.04 eV, where ε is −3.7 + 6.3i across c and 2.3 + 4.2i along c."]}, "run_times": {"this_property": ["r²SCAN single point with independent-particle optics (6 atoms, 600 k-points, 53 empty bands): 22 min on 4 vCPUs (AMD EPYC)."]}}